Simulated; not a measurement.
{"material": "amorphous Al₃₆La₃₂Si₃₂ oxynitride with 32% N", "family": "silicate glasses and oxynitrides", "design": {"base": "Al", "second": "La", "second_percent": 32, "third": "Si", "third_percent": 32, "fourth": null, "fourth_percent": 0, "nitrogen": 32}, "nominal_atomic_percent": {"Al": 14.81, "La": 13.16, "N": 18.84, "O": 40.03, "Si": 13.16}, "method": "One cell of this glass, which learned potentials quenched from the melt and DFT then relaxed. One cell's values scatter about the glass's. Springs kept the hot anions from pairing. So fast a quench leaves more disorder than a real glass has, and the composition may really crystallise or unmix. VASP then calculated the cells in r²SCAN+rVV10 at one k-point, without spin. A cell counts as relaxed if no force is over 0.15 eV/Å. A learned potential proposes how the ions follow a strain or a field, and directions in which it slides are pinned. That can leave one cell's modulus a fifth too high. The moduli are Voigt's averages, an upper bound. Neighbours are counted within 1.32 times the cation's usual distance to its three nearest anions, and their means are over the cations. The mean bond length averages each kind of bond's median. The formation energy is from the elements' crystals and molecules, whose runs had their own cutoff and k-meshes, with no correction. The electrons' responses are plain r²SCAN's. The spectrum is of independent electrons on a finer mesh, with the empty bands raised by HSE06's shift. Tauc's line is fitted where α is 30,000 to 200,000 per cm, and no gap is given where it ends well below the cells' lowest transitions. The index is at 633 nm, from ε∞ in a finite field, with that spectrum's dispersion.", "check_against_measurements": {"summary": "Against measurements on dense films and bulk glasses of oxides and oxynitrides, this method's mean error, and its root-mean-square error in a change, were: density 1% low and 5% (45 cases); Young's modulus 18% low and 21% (29 cases); index 1% high and 3% (34 cases); dielectric constant κ 3% low and 37% (76 cases); Tauc gap 13% low and 23% (31 cases, and 1 with no value). Over amorphous materials of all sorts, they were 1% high and 2% for 50 bond lengths, and 1% high and 13% for 53 coordination numbers. No formation energy or thermal conductivity was compared.", "properties": {"density": {"bar": "met", "least_change_taken_as_resolved": "12%"}, "Young's modulus": {"bar": "missed, with an error in a change of 21% (23% among films), against a bar of 11% and 64% for predicting no change", "least_change_taken_as_resolved": "26%"}, "refractive index": {"bar": "missed, with an error in a change of 4.1% among films, against a bar of 3.5% and 19% for predicting no change", "least_change_taken_as_resolved": "7%"}, "dielectric constant κ": {"bar": "missed, with an error in a change of 37% (45% among films), against a bar of 15% and 90% for predicting no change", "least_change_taken_as_resolved": "45%"}, "Tauc gap": {"bar": "missed, with an error in a change of 23%, against a bar of 9% and 39% for predicting no change", "least_change_taken_as_resolved": "26%"}, "mean bond length": {"bar": "missed, with an error in a change of 2.7% among films, against a bar of 2% and 22% for predicting no change", "least_change_taken_as_resolved": "4%"}, "mean coordination number": {"bar": "missed, with an error in a change of 13% (15% among films), against a bar of 10% and 69% for predicting no change", "least_change_taken_as_resolved": "17%"}}}, "atoms_in_the_cell": {"Al": 14, "La": 12, "N": 18, "O": 38, "Si": 13}, "density_g_per_cm3": 4.32, "youngs_modulus_gpa": 119.701, "mean_coordination": 4.923, "mean_bond_length_angstrom": 2.087, "formation_energy_ev_per_atom": -2.69, "static_dielectric_constant": 14.519, "refractive_index": 1.94, "tauc_gap_ev": 4.504, "bulk_modulus_gpa": 102.926, "shear_modulus_gpa": 45.821, "electronic_dielectric_constant": 3.658, "hse06_gap_between_levels_at_gamma_ev": 4.155, "failures": [], "structure_from_the_learned_potential": {"cubic_cell_side_angstrom": 10.786, "positions_angstrom": {"Al": [[8.001, 0.946, 6.525], [2.517, 6.566, 6.985], [0.322, 1.447, 5.546], [9.945, 0.117, 8.833], [7.794, 6.926, 0.151], [7.618, 3.898, 10.743], [10.05, 3.914, 2.821], [7.544, 8.4, 2.843], [2.299, 3.67, 2.953], [4.76, 0.419, 9.255], [7.159, 6.808, 5.334], [0.707, 9.414, 6.939], [2.757, 10.435, 0.605], [10.36, 10.008, 3.969]], "La": [[8.565, 8.08, 7.736], [7.499, 0.308, 0.571], [4.283, 3.028, 0.676], [4.448, 6.111, 4.142], [10.705, 8.558, 0.332], [0.006, 2.31, 0.241], [4.671, 9.57, 6.113], [8.607, 4.148, 6.119], [5.373, 6.039, 8.081], [5.334, 2.379, 4.924], [10.585, 6.814, 4.254], [2.463, 1.841, 7.849]], "N": [[4.345, 7.284, 2.063], [3.15, 2.072, 2.745], [1.7, 7.178, 1.481], [7.196, 5.422, 0.949], [5.922, 9.378, 3.285], [10.554, 4.305, 4.542], [7.048, 6.794, 3.521], [6.706, 1.265, 3.094], [0.763, 0.686, 3.923], [3.102, 9.725, 2.317], [6.912, 7.575, 9.507], [3.527, 10.479, 8.17], [8.549, 9.817, 3.565], [7.021, 2.439, 6.964], [9.032, 2.612, 1.954], [4.309, 8.048, 9.094], [7.032, 4.015, 3.469], [3.058, 5.178, 8.027]], "O": [[5.115, 2.093, 8.912], [3.999, 1.004, 5.84], [2.034, 8.285, 7.573], [9.461, 6.797, 10.145], [1.407, 0.558, 1.27], [5.433, 9.234, 0.649], [2.377, 3.29, 9.954], [0.814, 5.395, 9.675], [6.599, 8.095, 6.407], [7.742, 1.977, 9.656], [8.602, 10.641, 7.727], [0.305, 1.428, 8.928], [8.839, 6.645, 5.757], [6.329, 5.359, 5.951], [1.067, 0.289, 6.67], [2.107, 9.338, 10.18], [2.596, 4.244, 4.621], [6.17, 10.186, 9.335], [6.617, 4.158, 9.209], [3.377, 4.893, 2.211], [3.998, 7.075, 6.195], [10.59, 8.993, 5.5], [0.834, 3.749, 2.022], [9.262, 5.527, 2.624], [6.594, 2.742, 0.992], [1.089, 2.926, 6.3], [9.584, 10.67, 10.579], [3.989, 0.719, 0.032], [3.358, 5.596, 10.635], [9.346, 4.144, 10.251], [2.322, 7.677, 4.151], [8.216, 8.297, 1.213], [10.599, 9.249, 8.474], [1.171, 5.835, 6.113], [9.475, 5.442, 7.947], [6.766, 0.112, 5.476], [9.376, 1.649, 5.689], [0.426, 8.938, 2.783]], "Si": [[2.029, 0.806, 2.823], [2.363, 4.88, 9.495], [7.575, 5.426, 2.616], [2.02, 8.332, 2.711], [6.669, 2.616, 8.582], [7.435, 2.672, 2.506], [3.156, 6.334, 1.311], [7.054, 10.607, 3.858], [1.161, 4.322, 5.446], [9.987, 5.39, 9.448], [2.989, 9.021, 8.809], [4.743, 8.917, 2.138], [5.684, 8.653, 9.846]]}}, "structure_relaxed_by_dft": {"cubic_cell_side_angstrom": 10.791, "positions_angstrom": {"Al": [[8.003, 0.939, 6.536], [2.527, 6.567, 6.983], [0.326, 1.442, 5.549], [9.937, 0.104, 8.845], [7.803, 6.93, 0.144], [7.653, 3.865, 10.765], [10.048, 3.923, 2.81], [7.539, 8.406, 2.836], [2.29, 3.673, 2.952], [4.764, 0.432, 9.275], [7.164, 6.799, 5.332], [0.72, 9.416, 6.944], [2.761, 10.439, 0.608], [10.356, 10.01, 3.973]], "La": [[8.589, 8.08, 7.716], [7.483, 0.28, 0.604], [4.271, 3.042, 0.666], [4.448, 6.105, 4.139], [10.717, 8.559, 0.341], [10.786, 2.297, 0.234], [4.676, 9.577, 6.146], [8.626, 4.147, 6.142], [5.399, 6.037, 8.082], [5.35, 2.385, 4.934], [10.594, 6.818, 4.259], [2.453, 1.84, 7.869]], "N": [[4.356, 7.274, 2.052], [3.148, 2.077, 2.742], [1.695, 7.184, 1.486], [7.223, 5.414, 0.944], [5.921, 9.393, 3.278], [10.571, 4.296, 4.531], [7.036, 6.801, 3.523], [6.722, 1.268, 3.102], [0.755, 0.686, 3.922], [3.109, 9.721, 2.318], [6.931, 7.584, 9.497], [3.523, 10.493, 8.19], [8.548, 9.82, 3.56], [7.036, 2.439, 6.985], [8.999, 2.66, 1.915], [4.317, 8.054, 9.091], [7.0, 4.026, 3.468], [3.087, 5.166, 8.011]], "O": [[5.128, 2.108, 8.946], [4.006, 1.025, 5.862], [2.047, 8.287, 7.574], [9.47, 6.799, 10.161], [1.407, 0.557, 1.269], [5.449, 9.222, 0.646], [2.343, 3.302, 9.95], [0.833, 5.458, 9.632], [6.604, 8.082, 6.408], [7.754, 2.0, 9.699], [8.594, 10.63, 7.738], [0.282, 1.427, 8.926], [8.845, 6.642, 5.746], [6.352, 5.347, 5.966], [1.073, 0.286, 6.669], [2.111, 9.332, 10.19], [2.599, 4.257, 4.617], [6.171, 10.199, 9.34], [6.642, 4.174, 9.219], [3.36, 4.899, 2.209], [4.005, 7.072, 6.181], [10.59, 8.993, 5.511], [0.828, 3.749, 2.013], [9.258, 5.537, 2.656], [6.556, 2.737, 0.999], [1.087, 2.926, 6.303], [9.573, 10.674, 10.593], [3.996, 0.725, 0.045], [3.357, 5.594, 10.632], [9.382, 4.147, 10.24], [2.328, 7.683, 4.157], [8.22, 8.303, 1.21], [10.611, 9.252, 8.484], [1.17, 5.834, 6.121], [9.465, 5.466, 7.948], [6.769, 0.111, 5.484], [9.384, 1.631, 5.696], [0.418, 8.933, 2.793]], "Si": [[2.026, 0.812, 2.827], [2.37, 4.89, 9.479], [7.566, 5.434, 2.615], [2.02, 8.339, 2.714], [6.682, 2.628, 8.605], [7.412, 2.686, 2.504], [3.151, 6.338, 1.307], [7.058, 10.612, 3.866], [1.166, 4.322, 5.451], [10.004, 5.408, 9.448], [2.995, 9.025, 8.818], [4.742, 8.913, 2.138], [5.697, 8.655, 9.841]]}}, "run_times": ["melt and quench on the learned potential PET-MAD-S 1.6 (with VASP's single points, to correct its pressure), 6 runs (95 to 102 atoms): 8,487 to 10,216 s each on 4 vCPUs (AMD EPYC).", "r²SCAN+rVV10 relaxation in VASP, 6 runs (95 to 102 atoms): 364 to 835 s each on 16 vCPUs (AMD EPYC, Intel Xeon).", "r²SCAN response to a field in VASP, 4 runs (95 to 102 atoms): 1,092 to 3,473 s each on 16 vCPUs (AMD EPYC, Intel Xeon).", "r²SCAN+rVV10 force constants in VASP, 4 runs (95 to 102 atoms): 632 to 1,980 s each on 16 vCPUs (AMD EPYC, Intel Xeon).", "r²SCAN+rVV10 elastic constants in VASP, 6 runs (95 to 102 atoms): 1,149 to 2,551 s each on 16 vCPUs (AMD EPYC, Intel Xeon).", "HSE06 levels in VASP, 4 runs (95 to 102 atoms): 134 to 409 s each on 16 vCPUs (AMD EPYC, Intel Xeon).", "r²SCAN optical spectrum in VASP, 4 runs (95 to 102 atoms): 988 to 1,803 s each on 16 vCPUs (AMD EPYC)."]}